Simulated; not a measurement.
{"formula": "BaSrAg2", "space_group": "Amm2", "property": "orbital make-up of the electronic states", "method": {"name": "r²SCAN, with Löwdin's projections of the states", "program": "our DFT code", "known_error": "In our tests on 61 crystals, our DFT code and VASP agreed within 0.05 eV on a centre and 1 point on a share nine times in ten, but another choice of orbitals often changes a share by 10 to 60% of itself, and typically moves a centre by 0.1 eV, or by 0.3 for an early metal's d and 0.7 for a metal's p."}, "notes": ["Our DFT code projects the states on free atoms' orbitals, made orthogonal by Löwdin's method, and our own script averages over energy, so counts and shares are approximate.", "A shell's centre is the mean energy of the middle 80% of its filled states, over all its element's atoms, and its marks are the means around their 10% and 90% points. Its count includes its share of the bonds, so a formally empty shell has one too.", "Energies are from the Fermi level, and states are counted down to −12 eV, or −17 for Ba 5p. A shell may have gaps between its marks, so its centre is a mean and needn't be a level. Weight in a distant band can pull a mark far out, and the centre too.", "Densities of states are of both spins, and are converged to about 5%, except beside narrow peaks and in dips. Those at the Fermi level are averaged over about 0.1 eV, so beside a steep edge they take in its tail.", "The rest of the states lies in shells that aren't named, such as most elements' outer s, or in no orbital, as between the atoms. Most metals' empty p shells aren't projected on, so their neighbours' counts and shares take in part of that weight.", "The empty d shells of Ba and Sr are projected on for the shares, and not for the counts.", "The d shells of Ba and Sr are wide enough to take in part of the neighbours' states, so their weight at the Fermi level can be too high.", "These states are calculated without spin–orbit coupling, which would split Ba 5p."], "structure": {"cell": {"a": 4.864, "b": 4.571, "c": 12.269}, "sites": [["Ba", "2a", 0, 0, 0], ["Sr", "2b", 0.5, 0, 0.2774], ["Ag", "2a", 0, 0, 0.7111], ["Ag", "2b", 0.5, 0, 0.5787]], "relaxed_in": "r²SCAN", "starting_structure": "a calculated one from the Alexandria database"}, "values": {"filled_shells": {"Ba 5p": {"electrons_per_atom": 6.0, "centre_eV": -14.36, "lower_mark_eV": -14.4, "upper_mark_eV": -14.3}, "Ag 4d": {"electrons_per_atom": 9.9, "centre_eV": -5.0, "lower_mark_eV": -5.5, "upper_mark_eV": -4.5}}, "states_at_the_fermi_level_per_eV_per_atom": 0.68, "mean_states_per_eV_per_atom_in_ranges_from_the_fermi_level": {"−1.5 to 0 eV": 0.35, "−0.3 to 0 eV": 0.57, "0 to 0.3 eV": 0.69, "0 to 1.5 eV": 1.02}, "shares_at_the_fermi_level_percent": {"Ba 5d": 36, "Sr 4d": 26, "Ag 4d": 2, "the rest": 36}, "states_at_the_fermi_level_per_eV_per_atom_of_its_element": {"Ba 5d": 0.97, "Sr 4d": 0.72, "Ag 4d": 0.027}}, "ground_state": {"method": "r²SCAN", "program": "our DFT code", "energy_above_hull_meV_per_atom": 8, "magnetic_order": "none"}, "notes_on_the_results": {"notes": ["Within 1.5 eV of the Fermi level the density of states, per eV and atom and averaged over about 0.1 eV, is highest (1.36) at +0.95 eV. Within 1.5 eV of the Fermi level it is lowest (0.077) at −1.25 eV."]}, "run_times": {"this_property": ["Our DFT code, r²SCAN single point with density of states, 2 runs (4 atoms, 448 k-points, 3,150-point k-mesh for the density of states): 31 to 32 s each on 16 vCPUs (AMD EPYC).", "Of these, the runs added for the analysis of the shells (methods run: r²SCAN) used 8.5 vCPU-minutes.", "Of these, the runs added for the analysis of the Fermi level (methods run: r²SCAN) used 8.3 vCPU-minutes.", "A calculation may also rest on runs that weren't added for it."]}}